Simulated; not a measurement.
{"title": "Br* + H* → HBr(g), at two bonded surface atoms (Si–Br and C–H) on otherwise H-covered 4H-SiC(11-20)", "sort": "recombinative desorption", "process": "epitaxy on 4H-SiC from the vapour, or its doping, pretreatment or contamination", "equation": "Br* + H* → HBr(g)", "surface": "H-covered 4H-SiC(11-20): the unreconstructed a-plane. Each dangling bond bears H, except at the reacting site. The site is two bonded surface atoms (Si and C), of which the first bears Br and the second H. In the equation, * marks a group on the surface.", "series": [{"series": "recombinative desorption, as the reaction changes (crystal: 4H-SiC; face: (11-20); cover of the other sites: H; site: two bonded surface atoms)", "what_changes": "the reaction", "here": "Br* + H* → HBr(g), at two bonded surface atoms (Si–Br and C–H)"}, {"series": "recombinative desorption, as the face changes (reaction: Br* + H* → HBr(g); crystal: 4H-SiC; cover of the other sites: H)", "what_changes": "the face", "here": "(11-20), at two bonded surface atoms (Si–Br and C–H)"}], "method": {"slab": "The slab has 5 atomic layers, and was built at the bulk's r²SCAN+rVV10 lattice constants. Its lowest layer is held, as is the underside's ending of H. The top's reconstruction and cover were chosen, and weren't tested against others. For this record DFT relaxed all but the 32 held atoms of the slab's 112 (Si₄₀C₄₀H₃₁Br), in a periodic cell of 10.65 by 10.07 Å at 90° (1.07 nm²) that is 22.5 Å high.", "dft": "Plane-wave PAW DFT in our DFT code, with a cutoff of 510 eV (around which the plane waves fade out), a 2×2 mesh of k-points shifted from Γ by 0.5 and 0.5 of a step, Gaussian smearing of 0.02 eV and a dipole correction. Each gas is one molecule in a box, at the same cutoff. Structures were converged on r²SCAN+rVV10's own forces, to 0.03 eV/Å unless a doubt says otherwise, by our optimiser, in which a learned potential only chooses the next point. Each energy is then a single point with a search for lower electronic states, magnetic ones included. The values in HSE06-D3(BJ), rev-vdW-DF2, RPBE and ωB97M-V are such single points on r²SCAN+rVV10's structures, and not those methods' own minima or saddles. RPBE has no dispersion term, so can put a state that dispersion binds, as it does a large adsorbed molecule, far too high.", "search": "Paths were searched with the potential PET-MAD (PET-MAD-S 1.6, learned from r²SCAN without spin), with D3(BJ) added. From 3 choices of reacting atoms it relaxed 95 poses with the bonds half made, tried to climb from 3 of them to saddles, and drove the bonds from 10 other starts, and found 10 paths, repeats included. One of the lowest paths was then tried in DFT. Each saddle has a negative curvature in DFT, and was followed down on both sides. A lower path, or another reaction altogether, may exist.", "zero_point_terms": "They are harmonic, from the vibrations of 10 atoms at and around the reacting bonds, with all the others held. Each is for r²SCAN+rVV10's own states, and needn't suit a method whose value is between others."}, "known_errors": ["This sort of step missed our check against measurements. Against 6 measured barriers to the desorption of H₂ from Si, Ge and diamond, and of HCl and HBr from Ge, with zero-point terms added and the lowest of our mechanisms for each, r²SCAN+rVV10 was off by 0.33 eV on average (15% of their mean size), and too high in 4. On the same structures the error was 0.34 eV (15%) in HSE06-D3(BJ), 0.43 eV (19%) in rev-vdW-DF2, 0.49 eV (21%) in RPBE. Of 8 differences over 0.3 eV between those cases, r²SCAN+rVV10 had the right sign in 8, and was off by 0.63 eV (39%) on average. Most of the references rest on desorption peaks with an assumed prefactor, and are uncertain by about 15%. The largest misses, on diamond, are each for one mechanism. ", "In 94 random steps of this kind, a second search with two to four times the tries found a path more than 0.1 eV lower, or one with no barrier, in 6, where barriers averaged 1.0 eV. Six slower ones hadn't ended, and neither search can find a mechanism that wasn't among its routes.", "On our structures, mostly of non-metals, VASP's single points repeated 133 of r²SCAN+rVV10's barriers to 0.008 eV on average (1% of their mean size), and 159 reaction energies to 0.012 eV (1%). A finer k-mesh moved such values by under 0.01 eV on average (under 1%), and by 0.17 eV at most.", "Energies are electronic ones, extrapolated to no smearing, with no zero-point, thermal or entropy terms and no spin–orbit coupling. They hold for this slab and coverage, and the slab's size wasn't varied for this case."], "doubts": ["Some of these results are doubtful; see the notes after them."], "reacting_bonds": {"site_and_mechanism": "the two groups join and leave", "bonds_to_form": ["Br112–H111"], "bonds_to_break": ["C8–H111"], "pairs_that_the_search_drew_together": ["C8–Br112"], "bonds_free_to_break_or_stay": ["Si9–Br112"]}, "outcome": "One saddle was found on the path. The path's largest rise is from the surface before the step to the products apart.", "values": [{"quantity": "barrier", "definition": "The energy of the saddle less that of the surface before the step.", "eV": {"r²SCAN+rVV10": 3.71, "HSE06-D3(BJ)": 3.77, "rev-vdW-DF2": 3.51, "RPBE": 3.35, "ωB97M-V": 3.76}, "agreement": "The slab's 4 methods with dispersion span 0.26 eV, or 7% of r²SCAN+rVV10's value.", "zero_point_term_to_add_eV": {"r²SCAN+rVV10": -0.15}}, {"quantity": "reverse barrier", "definition": "The energy of the saddle less that of the path's end.", "eV": {"r²SCAN+rVV10": 0.06, "HSE06-D3(BJ)": 0.07, "rev-vdW-DF2": 0.06, "RPBE": 0.01, "ωB97M-V": 0.04}, "agreement": "The slab's 4 methods with dispersion span 0.03 eV.", "zero_point_term_to_add_eV": {"r²SCAN+rVV10": -0.02}}, {"quantity": "largest rise", "definition": "Each method's own largest rise from one state to a later one, between the reactants and the products, among the states that it calculated. In r²SCAN+rVV10 it's from the surface before the step to the products apart.", "eV": {"r²SCAN+rVV10": 4.02, "HSE06-D3(BJ)": 4.17, "rev-vdW-DF2": 3.78, "RPBE": 3.35, "ωB97M-V": 4.12}, "agreement": "The slab's 4 methods with dispersion span 0.39 eV, or 10% of r²SCAN+rVV10's value.", "zero_point_term_to_add_eV": {"r²SCAN+rVV10": -0.18}}, {"quantity": "reaction energy", "definition": "The energy of the products apart less that of the surface before the step. It's negative where the step releases energy. The surface after is the lowest of 2 relaxed forms.", "eV": {"r²SCAN+rVV10": 4.02, "HSE06-D3(BJ)": 4.17, "rev-vdW-DF2": 3.78, "RPBE": 3.19, "ωB97M-V": 4.12}, "agreement": "The slab's 4 methods with dispersion agree on the sign, and span 0.39 eV, or 10% of r²SCAN+rVV10's value. RPBE, without dispersion, has the same sign as r²SCAN+rVV10.", "zero_point_term_to_add_eV": {"r²SCAN+rVV10": -0.18}}, {"quantity": "reaction energy before anything leaves", "definition": "The energy of the path's end less that of the surface before the step.", "eV": {"r²SCAN+rVV10": 3.65, "HSE06-D3(BJ)": 3.7, "rev-vdW-DF2": 3.45, "RPBE": 3.34, "ωB97M-V": 3.72}, "agreement": "The slab's 4 methods with dispersion agree on the sign, and span 0.27 eV, or 7% of r²SCAN+rVV10's value. RPBE, without dispersion, has the same sign as r²SCAN+rVV10.", "zero_point_term_to_add_eV": {"r²SCAN+rVV10": -0.13}}, {"quantity": "desorption energy of what leaves", "definition": "The energy of the products apart less that of the path's end. It includes the surface's relaxation afterwards, and no barrier to it was searched for.", "eV": {"r²SCAN+rVV10": 0.37, "HSE06-D3(BJ)": 0.47, "rev-vdW-DF2": 0.33, "RPBE": -0.15, "ωB97M-V": 0.4}, "agreement": "The slab's 4 methods with dispersion agree on the sign, and span 0.14 eV, or 38% of r²SCAN+rVV10's value. RPBE, without dispersion, has the opposite sign to r²SCAN+rVV10.", "zero_point_term_to_add_eV": {"r²SCAN+rVV10": -0.05}}], "rate_constants": {"about": "log₁₀ of rates in s⁻¹ over one saddle at one site, by harmonic transition-state theory. Each takes its method's energies, and r²SCAN+rVV10's quantum vibrations of the atoms that the zero-point terms cover, with those under 50 cm⁻¹ raised to that. The spread is that of the methods with dispersion. It isn't the whole error, since tunnelling, other paths, anharmonic motion and the other atoms' entropy are left out. None is given where a barrier is too low for the theory, or from a molecule that the method binds by under 3kT. They haven't been checked against measurements, and aren't rates of growth or etching.", "tables": [{"of": "From the surface before the step over the saddle. The products lie above this saddle, so the whole step can be far slower.", "rates": [{"celsius": 1100, "log10_per_second": {"r²SCAN+rVV10": 1.6, "HSE06-D3(BJ)": 1.4, "rev-vdW-DF2": 2.4, "RPBE": 3.0, "ωB97M-V": 1.5}, "spread_in_decades": 1.0}, {"celsius": 1350, "log10_per_second": {"r²SCAN+rVV10": 3.7, "HSE06-D3(BJ)": 3.5, "rev-vdW-DF2": 4.4, "RPBE": 4.8, "ωB97M-V": 3.6}, "spread_in_decades": 0.9}, {"celsius": 1600, "log10_per_second": {"r²SCAN+rVV10": 5.2, "HSE06-D3(BJ)": 5.1, "rev-vdW-DF2": 5.8, "RPBE": 6.2, "ωB97M-V": 5.1}, "spread_in_decades": 0.7}]}]}, "states": {"about": "All of these are r²SCAN+rVV10's, unless a key names another method. An atom's number is its place in the cell, and a bonded neighbour is any atom within about 1.3 times the sum of the covalent radii, which at a saddle can be a mere contact. Energies count from the surface before the step, with any arriving gas far away. An imaginary wavenumber is from DFT's curvature along a direction that the optimiser's model gave, so its size is a lower limit. Stiff vibrations are the harmonic ones above 1300 cm⁻¹, of the atoms around the reacting bonds alone. A slab's gap and edges are those of the whole thin slab at its k-points, surface states and underside included, so they aren't the material's own. Those points omit Γ, so they can overstate even the slab's gap, and serve only to compare states. Where a molecule has no bound empty level, its LUMO is a state of its box. The dipole is the whole cell's, and is positive where its positive end is on top.", "in_order": [{"state": "the surface before the step", "is": "a minimum", "energy_eV": 0.0, "lengths_Å": {"Br112–H111": 3.25, "C8–H111": 1.1, "C8–Br112": 3.27, "Si9–Br112": 2.28}, "stiff_vibrations_per_cm": [2176, 3027, 3049], "bonded_neighbours_Å": {"C8": "H111 1.10, Si9 1.85, Si6 1.87, Si26 1.88", "Si9": "C8 1.85, C11 1.86, C23 1.88, Br112 2.28", "H111": "C8 1.10", "Br112": "Si9 2.28"}, "bader_charges_e": {"C8": -2.22, "Si9": 2.85, "H111": 0.04, "Br112": -0.72}, "gap_eV": {"r²SCAN+rVV10": 3.91, "HSE06-D3(BJ)": 4.51}, "band_edges_from_the_vacuum_eV": {"r²SCAN+rVV10": {"highest_filled": -5.89, "lowest_empty": -1.98}, "HSE06-D3(BJ)": {"highest_filled": -6.29, "lowest_empty": -1.78}}, "dipole_e_Å": -0.17}, {"state": "the path's start", "is": "a minimum", "energy_eV": 0.0, "lengths_Å": {"Br112–H111": 3.25, "C8–H111": 1.1, "C8–Br112": 3.27, "Si9–Br112": 2.28}}, {"state": "the saddle", "is": "a saddle", "energy_eV": 3.71, "lengths_Å": {"Br112–H111": 1.42, "C8–H111": 3.97, "C8–Br112": 3.66, "Si9–Br112": 3.04}, "angles_deg": {"C8–H111–Br112": 67, "Si9–Br112–H111": 85}, "imaginary_wavenumber_per_cm": 162, "stiff_vibrations_per_cm": [2109, 2603, 3052], "bonded_neighbours_Å": {"C8": "Si9 1.73, Si6 1.82, Si26 1.83", "Si9": "C8 1.73, C11 1.84, C23 1.84", "H111": "Br112 1.42", "Br112": "H111 1.42"}, "bader_charges_e": {"C8": -2.78, "Si9": 2.73, "H111": 0.16, "Br112": -0.1}, "gap_eV": {"r²SCAN+rVV10": 2.23, "HSE06-D3(BJ)": 2.87}, "dipole_e_Å": 0.15}, {"state": "the path's end", "is": "a minimum", "energy_eV": 3.65, "lengths_Å": {"Br112–H111": 1.44, "C8–H111": 4.45, "C8–Br112": 3.63, "Si9–Br112": 2.91}, "stiff_vibrations_per_cm": [2099, 2403, 3069], "bonded_neighbours_Å": {"C8": "Si9 1.74, Si6 1.81, Si26 1.83", "Si9": "C8 1.74, C11 1.84, C23 1.85", "H111": "Br112 1.44", "Br112": "H111 1.44"}, "bader_charges_e": {"C8": -2.79, "Si9": 2.73, "H111": 0.17, "Br112": -0.13}, "gap_eV": {"r²SCAN+rVV10": 2.28, "HSE06-D3(BJ)": 2.92}, "dipole_e_Å": 0.1}, {"state": "the surface after the step", "is": "a minimum", "stiff_vibrations_per_cm": [2136, 3045], "bonded_neighbours_Å": {"C8": "Si9 1.73, Si6 1.82, Si26 1.84", "Si9": "C8 1.73, C23 1.83, C11 1.83"}, "bader_charges_e": {"C8": -2.76, "Si9": 2.71}, "gap_eV": {"r²SCAN+rVV10": 2.03, "HSE06-D3(BJ)": 2.71}, "band_edges_from_the_vacuum_eV": {"r²SCAN+rVV10": {"highest_filled": -5.06, "lowest_empty": -3.03}, "HSE06-D3(BJ)": {"highest_filled": -5.44, "lowest_empty": -2.73}}, "dipole_e_Å": -0.06}, {"state": "the leaving gas", "is": "a molecule of HBr", "lengths_Å": {"Br112–H111": 1.42}, "stiff_vibrations_per_cm": [2636], "bonded_neighbours_Å": {"H111": "Br112 1.42", "Br112": "H111 1.42"}, "bader_charges_e": {"H111": 0.13, "Br112": -0.13}, "homo_lumo_gap_eV": {"r²SCAN+rVV10": 6.8, "HSE06-D3(BJ)": 7.32}}]}, "structures": {"about": "Positions in Å of the reacting groups and the atoms that hold them, with the vacuum along +z. The slab is periodic in its plane, so two bonded atoms may be printed a cell apart. The minima and saddles are r²SCAN+rVV10's.", "the path's start": "Si6 6.22 2.52 13.33; C8 6.20 4.39 13.31; Si9 4.49 5.08 13.34; C11 4.47 6.94 13.30; C23 3.55 4.40 11.86; Si26 7.11 5.04 11.80; H111 6.72 4.73 14.21; Br112 3.71 4.58 15.42", "the saddle": "Si6 6.23 2.58 13.34; C8 6.22 4.40 13.32; Si9 4.64 5.10 13.12; C11 4.46 6.92 13.30; C23 3.53 4.39 11.84; Si26 7.11 5.03 11.86; H111 3.89 5.87 16.18; Br112 3.65 4.49 15.93", "the path's end": "Si6 6.22 2.58 13.34; C8 6.21 4.40 13.32; Si9 4.64 5.11 13.14; C11 4.47 6.93 13.29; C23 3.53 4.40 11.84; Si26 7.10 5.03 11.86; H111 2.66 5.79 15.61; Br112 3.61 4.73 15.83"}, "notes_on_the_results": {"doubts": ["At the saddle none of the step's own bonds is clearly forming or breaking: each is either well beyond a bond's length or little changed by the unstable mode, in which H111 moves most. So it's either a very loose saddle or that of another motion on the way, such as a group's turning. Values that rest on it are this path's, and a better path may lie lower."]}, "run_times": ["relaxations with the learned potential PET-MAD and D3(BJ) (112 atoms): 32 s on 8 vCPUs (AMD EPYC).", "search for the step's paths with the learned potential PET-MAD and D3(BJ) (112 atoms): 854 s on 16 vCPUs (Intel Xeon).", "r²SCAN+rVV10 relaxation in our DFT code, with the learned potential PET-MAD choosing the steps, 3 runs (110 to 112 atoms): 45 to 78 s each on 16 vCPUs (AMD EPYC, AMD EPYC 9755, Intel Xeon).", "r²SCAN+rVV10 single point in our DFT code, with a search for lower electronic states, 7 runs (110 to 112 atoms): 52 to 238 s each on 16 vCPUs (AMD EPYC, AMD EPYC 9755, Intel Xeon).", "r²SCAN+rVV10 search for saddles and their ends in our DFT code, with the learned potential PET-MAD choosing the steps (112 atoms): 457 s on 16 vCPUs (AMD EPYC).", "r²SCAN+rVV10 relaxation of a molecule in our DFT code, with the learned potential PET-MAD choosing the steps (2 atoms): 19 s on 8 vCPUs (Intel Xeon).", "r²SCAN+rVV10 single point of a molecule in our DFT code, with a search for lower electronic states (2 atoms): 26 s on 8 vCPUs (Intel Xeon).", "rev-vdW-DF2 single point of a molecule in our DFT code, with a search for lower electronic states (2 atoms): 21 s on 8 vCPUs (Intel Xeon).", "RPBE single point of a molecule in our DFT code, with a search for lower electronic states (2 atoms): 7 s on 8 vCPUs (Intel Xeon).", "HSE06-D3(BJ) single point of a molecule in our DFT code, with a search for lower electronic states (2 atoms): 25 s on 8 vCPUs (Intel Xeon).", "ωB97M-V single point of a molecule in our DFT code, with a search for lower electronic states (2 atoms): 43 s on 8 vCPUs (Intel Xeon).", "rev-vdW-DF2 single point in our DFT code, with a search for lower electronic states (112 atoms): 86 s on 16 vCPUs (Intel Xeon).", "RPBE single point in our DFT code, with a search for lower electronic states (112 atoms): 61 s on 16 vCPUs (Intel Xeon).", "HSE06-D3(BJ) single point in our DFT code, with a search for lower electronic states (112 atoms): 289 s on 16 vCPUs (AMD EPYC).", "ωB97M-V single point in our DFT code, with a search for lower electronic states (112 atoms): 2,217 s on 16 vCPUs (Intel Xeon).", "rev-vdW-DF2 single points on 3 structures in our DFT code, with a search for lower electronic states (112 atoms): 321 s on 16 vCPUs (Intel Xeon Platinum 8259CL).", "RPBE single points on 3 structures in our DFT code, with a search for lower electronic states (112 atoms): 86 s on 16 vCPUs (AMD EPYC).", "HSE06-D3(BJ) single points on 3 structures in our DFT code, with a search for lower electronic states (112 atoms): 772 s on 16 vCPUs (AMD EPYC).", "ωB97M-V single points on 3 structures in our DFT code, with a search for lower electronic states (112 atoms): 3,074 s on 16 vCPUs (AMD EPYC).", "r²SCAN+rVV10 force constants by finite differences in our DFT code, 4 runs (110 to 112 atoms): 360 to 904 s each on 16 vCPUs (AMD EPYC, Intel Xeon).", "r²SCAN+rVV10 force constants by finite differences in our DFT code (2 atoms): 43 s on 8 vCPUs (Intel Xeon)."]}